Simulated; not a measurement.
{"formula": "Ca2TiIrO6", "space_group": "P2_1/c", "property": "Bader charges", "method": {"name": "r²SCAN, with Bader's analysis of the density", "program": "our DFT code", "known_error": "In our tests on over 100 crystals, our DFT code's and VASP's mean charges of an element differed by 0.01 e in the median, and by about 0.3 e at most, in perchlorates, where our DFT code's match a calculation with all the electrons."}, "notes": ["A Bader charge is not an oxidation state: in a salt it's usually smaller, and in an alloy it also counts how the atoms share the space.", "Our own script averages the atoms' charges, and gives any maximum of the density on a bond between two like atoms of a non-metal or metalloid to those atoms.", "Electrons between the atoms, as in an electride, count as an atom's unless the density has a maximum there.", "The values leave out spin–orbit coupling.", "The remaining notes are on the crystal's structure and ground state.", "Without a U, r²SCAN can turn an insulating oxide or halide with moments into a metal.", "The magnetic orders were compared without spin–orbit coupling, which is strong on Ir, and can change which is lowest.", "r²SCAN can give a metal moments that are too large, or that the real one lacks, and can choose the wrong order."], "values": {"mean_charges_e": {"Ca": 1.61, "Ti": 2.3, "Ir": 1.79, "O": -1.22}, "mean_basin_volumes_Å3": {"Ca": 11.2, "Ti": 6.8, "Ir": 11.8, "O": 12.0}}, "structure": {"cell": {"a": 5.37, "b": 5.498, "c": 9.342, "beta": 124.99}, "sites": [["Ca", "4e", 0.2616, 0.0495, 0.7503], ["Ti", "2a", 0, 0, 0], ["Ir", "2d", 0.5, 0, 0.5], ["O", "4e", 0.1644, 0.0215, 0.2472], ["O", "4e", 0.2456, 0.7104, 0.0442], ["O", "4e", 0.3359, 0.2038, 0.0424]], "relaxed_in": "r²SCAN", "starting_structure": "a calculated one from the Materials Project"}, "ground_state": {"method": "r²SCAN", "program": "our DFT code", "energy_above_hull_meV_per_atom": 23, "magnetic_order": "ferromagnetic"}, "notes_on_the_results": {"notes": ["The remaining notes are on the crystal's structure and ground state.", "Spin–orbit coupling takes the ground state's largest spin moment from 0.44 to 0.19 μB."]}, "run_times": {"this_property": ["Our DFT code, r²SCAN single point with Bader charges (20 atoms, 480 k-points, spin-polarised): 86 s on 16 vCPUs (AMD EPYC)."]}}